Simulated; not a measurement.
{"formula": "BaNb4O11", "space_group": "P6_322", "property": "Raman spectrum", "method": {"name": "harmonic modes at Γ, from force constants, Born charges and Raman tensors by perturbation theory in r²SCAN, with Placzek's formula for a powder's areas at 532 nm and 300 K, off resonance", "program": "The DFT code, with our own scripts for the modes, their symmetries and their areas", "known_error": "In our tests on 40 insulators, half of 110 measured Raman lines were met within 1.4%, and nine in ten within 7%; the line of largest area was the one that is measured strongest in 8 of 10 crystals (whose spectra we took from memory), and no efficiency was set against a measured one."}, "notes": ["Strongest means of largest area. Widths aren't calculated, and a narrow line may stand taller.", "Only a few kinds of bond are examined in naming a mode's motion, so it may also stretch others.", "Polar modes are given at their transverse frequencies, with only the Raman area that is scattered within about 15 cm⁻¹ of those. Their longitudinal and oblique waves scatter at other frequencies, and are left out of the lines, the total and the shares.", "The remaining notes are on the crystal's structure and ground state.", "In a wide-gap oxide of Ti, V, Nb, Ta, Mo or W, the gap in r²SCAN is typically 0 to 15% below the measured edge of absorption, by our tests."], "caution": "Some of these results are doubtful; see the notes after them.", "structure": {"cell": {"a": 6.335, "c": 12.458}, "sites": [["Ba", "2c", "1/3", "2/3", 0.25], ["Nb", "2d", "1/3", "2/3", 0.75], ["Nb", "6g", 0.6474, 0, 0], ["O", "4f", "1/3", "2/3", 0.0329], ["O", "6g", 0.2405, 0, 0], ["O", "12i", 0.0716, 0.437, 0.6519]], "relaxed_in": "r²SCAN", "starting_structure": "a calculated one from the Materials Project"}, "values": {"lines_allowed_by_symmetry": 37, "strongest_line_cm-1": 126, "strongest_line_percent_of_area": 29, "strongest_line_efficiency_1e-9_per_cm_per_sr": 570, "total_efficiency_1e-9_per_cm_per_sr": 2000, "lines": [{"frequency_cm-1": 75, "symmetry": "E2", "area_percent_of_strongest": 23, "kinetic_energy_and_motion": "Nb 91%"}, {"frequency_cm-1": 80, "symmetry": "E1", "area_percent_of_strongest": 5, "kinetic_energy_and_motion": "Nb 55%, Ba 27%, O 18%"}, {"frequency_cm-1": 95, "symmetry": "E2", "area_percent_of_strongest": 15, "kinetic_energy_and_motion": "Ba 65%, Nb 27%"}, {"frequency_cm-1": 113, "symmetry": "E1", "area_percent_of_strongest": 16, "kinetic_energy_and_motion": "Nb 96%"}, {"frequency_cm-1": 126, "symmetry": "E2", "area_percent_of_strongest": 100, "kinetic_energy_and_motion": "O 76%, Nb 20%"}, {"frequency_cm-1": 144, "symmetry": "E1", "area_percent_of_strongest": "<1", "kinetic_energy_and_motion": "O 50%, Ba 38%"}, {"frequency_cm-1": 189, "symmetry": "E2", "area_percent_of_strongest": 5, "kinetic_energy_and_motion": "Nb 61%, Ba 20%, O 20%"}, {"frequency_cm-1": 197, "symmetry": "E1", "area_percent_of_strongest": 4, "kinetic_energy_and_motion": "O 97%"}, {"frequency_cm-1": 198, "symmetry": "E2", "area_percent_of_strongest": 19, "kinetic_energy_and_motion": "O 92%"}, {"frequency_cm-1": 215, "symmetry": "A1", "area_percent_of_strongest": "<1", "kinetic_energy_and_motion": "Nb 64%, O 36%"}, {"frequency_cm-1": 226, "symmetry": "E2", "area_percent_of_strongest": 1, "kinetic_energy_and_motion": "O 50%, Nb 47%"}, {"frequency_cm-1": 230, "symmetry": "E1", "area_percent_of_strongest": "<1", "kinetic_energy_and_motion": "O 54%, Nb 34%"}, {"frequency_cm-1": 246, "symmetry": "A1", "area_percent_of_strongest": 42, "kinetic_energy_and_motion": "O 75%, Nb 25%"}, {"frequency_cm-1": 261, "symmetry": "E2", "area_percent_of_strongest": "<1", "kinetic_energy_and_motion": "O 63%, Nb 35%"}, {"frequency_cm-1": 263, "symmetry": "E1", "area_percent_of_strongest": 2, "kinetic_energy_and_motion": "O 76%, Nb 23%"}, {"frequency_cm-1": 311, "symmetry": "E1", "area_percent_of_strongest": 3, "kinetic_energy_and_motion": "Nb 52%, O 48%"}, {"frequency_cm-1": 316, "symmetry": "E2", "area_percent_of_strongest": 5, "kinetic_energy_and_motion": "O 78%, Nb 22%"}, {"frequency_cm-1": 321, "symmetry": "E2", "area_percent_of_strongest": "<1", "kinetic_energy_and_motion": "O 57%, Nb 43%"}, {"frequency_cm-1": 356, "symmetry": "E1", "area_percent_of_strongest": "<1", "kinetic_energy_and_motion": "O 83%, Nb 17%"}, {"frequency_cm-1": 372, "symmetry": "A1", "area_percent_of_strongest": 3, "kinetic_energy_and_motion": "O 99%"}, {"frequency_cm-1": 373, "symmetry": "E2", "area_percent_of_strongest": 3, "kinetic_energy_and_motion": "O 92%; stretches Nb–O"}, {"frequency_cm-1": 377, "symmetry": "E1", "area_percent_of_strongest": 3, "kinetic_energy_and_motion": "O 96%; stretches Nb–O"}, {"frequency_cm-1": 407, "symmetry": "E1", "area_percent_of_strongest": 7, "kinetic_energy_and_motion": "O 74%, Nb 26%; stretches Nb–O"}, {"frequency_cm-1": 412, "symmetry": "E2", "area_percent_of_strongest": 4, "kinetic_energy_and_motion": "O 71%, Nb 29%"}, {"frequency_cm-1": 433, "symmetry": "E2", "area_percent_of_strongest": "<1", "kinetic_energy_and_motion": "O 98%; stretches Nb–O"}, {"frequency_cm-1": 442, "symmetry": "E1", "area_percent_of_strongest": 8, "kinetic_energy_and_motion": "O 98%"}, {"frequency_cm-1": 467, "symmetry": "A1", "area_percent_of_strongest": 1, "kinetic_energy_and_motion": "O 90%"}, {"frequency_cm-1": 472, "symmetry": "E2", "area_percent_of_strongest": "<1", "kinetic_energy_and_motion": "O 95%; stretches Nb–O"}, {"frequency_cm-1": 502, "symmetry": "E1", "area_percent_of_strongest": 4, "kinetic_energy_and_motion": "O 83%, Nb 17%; stretches Nb–O"}, {"frequency_cm-1": 542, "symmetry": "A1", "area_percent_of_strongest": 21, "kinetic_energy_and_motion": "O 100%"}, {"frequency_cm-1": 559, "symmetry": "E1", "area_percent_of_strongest": 2, "kinetic_energy_and_motion": "O 97%; stretches Nb–O"}, {"frequency_cm-1": 560, "symmetry": "E2", "area_percent_of_strongest": "<1", "kinetic_energy_and_motion": "O 96%; stretches Nb–O"}, {"frequency_cm-1": 578, "symmetry": "E1", "area_percent_of_strongest": 4, "kinetic_energy_and_motion": "O 99%; stretches Nb–O"}, {"frequency_cm-1": 589, "symmetry": "E2", "area_percent_of_strongest": 33, "kinetic_energy_and_motion": "O 99%; stretches Nb–O"}, {"frequency_cm-1": 822, "symmetry": "E1", "area_percent_of_strongest": 1, "kinetic_energy_and_motion": "O 100%; stretches Nb–O"}, {"frequency_cm-1": 825, "symmetry": "E2", "area_percent_of_strongest": 2, "kinetic_energy_and_motion": "O 99%; stretches Nb–O"}, {"frequency_cm-1": 862, "symmetry": "A1", "area_percent_of_strongest": 3, "kinetic_energy_and_motion": "O 100%; stretches Nb–O"}], "optical_modes_by_where_symmetry_allows_them": {"Raman": "6A1 + 16E2", "infrared": "9A2", "Raman and infrared": "15E1", "neither Raman nor infrared": "8B1 + 8B2"}, "mean_electronic_permittivity": 5.72}, "ground_state": {"method": "r²SCAN", "program": "dft", "energy_above_hull_meV_per_atom": 22, "magnetic_order": "none"}, "notes_on_the_results": {"notes": ["For the three strongest lines, the sites with at least 15% of the kinetic energy are: O2 (53%) and Nb2 (20%) in the E2 line at 126 cm⁻¹; O3 (65%) and Nb2 (25%) in the A1 line at 246 cm⁻¹; O3 (51%) and O1 (38%) in the E2 line at 589 cm⁻¹. An element's sites are numbered in the structure's order.", "The polar mode at 41 cm⁻¹ is so soft that a small error in the forces would move it far.", "Its harmonic spectrum, by frozen waves, has a mode of 37i cm⁻¹ at M, so the crystal may distort at 0 K, and all of this is for the undistorted structure."]}, "run_times": {"this_property": ["r²SCAN DFPT Γ-point phonons, permittivity and Born charges with their ground state (32 atoms, 32 k-points, further k-points of its own for the field's response): 1.8 min on 16 vCPUs (AMD EPYC).", "r²SCAN DFPT Γ-point phonons with their ground state (32 atoms, 108 k-points): 6.5 min on 16 vCPUs (AMD EPYC).", "r²SCAN DFPT Raman tensors and χ⁽²⁾ with their ground state (32 atoms, 18 k-points, 75-point k-mesh for the density and further k-points of its own for the field's response): 3.3 min on 16 vCPUs (AMD EPYC).", "Together these used 3.1 vCPU-hours."]}}